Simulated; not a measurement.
{"formula": "Ba2NiZn3Ge4", "space_group": "P-4m2", "property": "electric field gradients and quadrupole couplings", "method": {"name": "r²SCAN", "program": "our DFT code", "known_error": "In our tests on 74 crystals, 83 quadrupole couplings of various elements lay typically 10% from the measured ones, and within 25% four times in five, though small ones can be far off."}, "notes": ["The gradients are for atoms at rest. Vzz is the tensor's principal value of largest size. A coupling is the size of eQVzz/h, for the isotope's tabulated quadrupole moment Q (Stone, IAEA, INDC(NDS)-0833, 2021). A site's number counts its element's sites in the structure's order.", "The gradient at Ni is less sure than the known error says. In our repeats of gradients over 0.3 × 10²¹ V/m² that passed our other checks, our DFT code's and VASP's sizes differed by over a quarter at 17 of 48 sites of Ni and 12 of 44 of Ir, against 4% of all others."], "caution": "Some of these results are doubtful; see the notes after them.", "structure": {"cell": {"a": 4.459, "c": 10.513}, "sites": [["Ba", "2g", 0, 0.5, 0.2444], ["Ni", "1a", 0, 0, 0], ["Zn", "1b", 0.5, 0.5, 0], ["Zn", "2g", 0, 0.5, 0.6323], ["Ge", "1c", 0.5, 0.5, 0.5], ["Ge", "1d", 0, 0, 0.5], ["Ge", "2g", 0, 0.5, 0.8852]], "relaxed_in": "r²SCAN", "starting_structure": "a calculated one from the Alexandria database"}, "values": {"sites": {"Ba": {"Vzz_1e21_V_per_m2": -2.27, "asymmetry": 0.19, "isotope": "137Ba", "quadrupole_coupling_size_MHz": 13.0, "highest_NQR_line_MHz": 6.53}, "Ni": {"Vzz_1e21_V_per_m2": -0.03}, "Zn1": {"Vzz_1e21_V_per_m2": -0.34, "asymmetry": 0.0, "Vzz_axis": "along c", "isotope": "67Zn", "quadrupole_coupling_size_MHz": 1.01, "highest_NQR_line_MHz": 0.303}, "Zn2": {"Vzz_1e21_V_per_m2": -0.64, "asymmetry": 0.46, "Vzz_axis": "along c (towards a neighbouring Ge)", "isotope": "67Zn", "quadrupole_coupling_size_MHz": 1.88, "highest_NQR_line_MHz": 0.543}, "Ge1": {"Vzz_1e21_V_per_m2": -14.7, "asymmetry": 0.0, "isotope": "73Ge", "quadrupole_coupling_size_MHz": 69.5, "highest_NQR_line_MHz": 11.6}, "Ge2": {"Vzz_1e21_V_per_m2": -13.0, "asymmetry": 0.0, "isotope": "73Ge", "quadrupole_coupling_size_MHz": 61.5, "highest_NQR_line_MHz": 10.2}, "Ge3": {"Vzz_1e21_V_per_m2": 3.89, "asymmetry": 0.33, "isotope": "73Ge", "quadrupole_coupling_size_MHz": 18.5, "highest_NQR_line_MHz": 3.05}}}, "ground_state": {"method": "r²SCAN", "program": "our DFT code", "energy_above_hull_meV_per_atom": 83, "magnetic_order": "none"}, "notes_on_the_results": {"notes": ["At Zn1, a coarser mesh of k-points changes the gradient by 7%.", "At Ba, Ni, Ge1, Ge2 and Ge3, a coarser mesh of k-points may change the gradient by up to a quarter, or by 0.04 × 10²¹ V/m² where it is small.", "At Ni the asymmetry comes out as 0.00, and 61Ni's coupling and highest NQR line as 0.129 and 0.064 MHz. Only Vzz is given as a value, and it shows only that the gradient is near zero, since in a metal so small a one may be mostly the k-mesh's noise."]}, "run_times": {"this_property": ["Our DFT code, r²SCAN single point with electric field gradients (10 atoms, 1,960 k-points): 31 s on 16 vCPUs (AMD EPYC).", "Our DFT code, r²SCAN single point with electric field gradients (10 atoms, 864 k-points): 65 s on 4 vCPUs (Intel Xeon).", "Together these used 13 vCPU-minutes."]}}